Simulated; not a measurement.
{"formula": "Y3Co2Au", "space_group": "P4/mmm", "property": "magnetocrystalline anisotropy and orbital moments", "method": {"name": "r²SCAN with spin–orbit coupling, in the projected form, by second variation, summed by tetrahedra", "program": "dft", "known_error": "On 20 ferromagnetic metals in our tests, given their measured structures and orders, it had the measured easy direction for 16 and the anisotropy constant within a factor of two for 10, but another order can reverse its sign. r²SCAN has no unique form for spins that can tilt. On 60 random magnets with small cells, in the DFT code but with smearing, older PAW data and coarser k-meshes, the spin–orbit part in its multicollinear form, which we trust less, differed from the projected form's by a median of 21%, and had the other sign for 6. In the projected form, second variation came within 10% of self-consistent runs for 56 of the 58 of those that had both."}, "notes": ["With so heavy an element, second variation can be a third off a self-consistent result.", "The anisotropy is for 0 K, and includes the dipolar energy. We haven't tested the orbital moments against measurements.", "An element's sites are numbered as they come in the structure.", "The remaining notes are on the crystal's structure and ground state.", "r²SCAN puts the magnetic metals Cr, Fe and Co too low in energy beside many of their compounds, so one that has been made can seem unstable, most of all where that element is among its competing phases.", "r²SCAN can give a metal moments that are too large, or that the real one lacks, and can choose the wrong order."], "structure": {"cell": {"a": 3.443, "c": 10.491}, "sites": [["Y", "1a", 0, 0, 0], ["Y", "2g", 0, 0, 0.3191], ["Co", "2h", 0.5, 0.5, 0.1649], ["Au", "1d", 0.5, 0.5, 0.5]], "relaxed_in": "r²SCAN", "starting_structure": "a calculated one from the Alexandria database"}, "values": {"anisotropy_constant_MJ_per_m3": -0.97, "anisotropy_energy_meV_per_magnetic_atom": -0.38, "easy_plane_at_right_angles_to": "c", "direction_is_clear_of_the_k_point_error": true, "orbital_moments_μB": {"spins along c": {"Y1": -0.012, "Y2": -0.01, "Co": 0.058}, "spins along a": {"Y1": -0.01, "Y2": -0.003, "Co": 0.067}}}, "ground_state": {"method": "r²SCAN", "program": "dft", "energy_above_hull_meV_per_atom": 41, "magnetic_order": "antiferromagnetic"}, "notes_on_the_results": {"notes": ["In the calculated order, spins are parallel out to 6.89 Å, and opposed in all of the Co–Co pairs at 7.03 Å and in none at 7.70 Å. The real crystal's pattern can be another.", "Spin–orbit coupling is added to the collinear state by second variation. In r²SCAN the spin moments within atomic spheres are Y1 ±0.29, Y2 ±0.19, Co ±1.49 μB.", "The spins lie in the plane at right angles to c. Along c they cost 0.376 meV per magnetic atom more, so K = −0.97 MJ/m³, to within about 0.14 from the k-points and how they are summed.", "In meV per magnetic atom, the energy along a less that along c is made of −0.264 from spin–orbit coupling in second variation with smearing, −0.107 from removing the smearing and −0.004 from the dipolar fields between the atoms (without a sample's shape). Half the change in each element's spin–orbit energy is Y −0.024, Co −0.018, Au −0.166. That splits what two elements cause together equally between them, and would add up to the first part if second order were exact.", "Orbital moments are means over a site's atoms, projected on orthogonalised (Löwdin) atomic orbitals, in second variation, and positive where parallel to the atom's spin.", "The dipolar part is summed over the spin density of the run without spin–orbit coupling. It leaves out each atom's field on itself, taking an atom to be all the points that lie nearest to it.", "In its projected form, r²SCAN sees the spin density only along the direction that is being tested, so a tilt of the spins away from that direction has no exchange field.", "The finest k-mesh has 4,374 points. The directions' energies are summed on it by tetrahedra, which have no smearing but converge more slowly with the k-mesh. The density, the spin and orbital moments and the elements' shares have a Gaussian smearing of 0.1 eV. The PAW data and the cutoff, of 561 eV, are the defaults of the DFT code."]}, "run_times": {"this_property": ["r²SCAN single point (12 atoms, 162 k-points, spin-polarised): 2.4 min on 4 vCPUs (Intel Xeon).", "NumPy and SciPy, dipolar sum over the spin density: 34 s on 4 vCPUs (Intel Xeon).", "r²SCAN single point with force-theorem magnetic anisotropy, continued from the converged state, 3 runs (12 atoms, 162 k-points, spin-polarised): from 4.4 min to 34 min (4,374-point k-mesh for the non-self-consistent bands) on 4 vCPUs (Intel Xeon), summing to 52 min.", "Together these used 3.7 vCPU-hours."]}}